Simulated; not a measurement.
{"formula": "BiCd2HfO6", "space_group": "R3", "property": "electric field gradients and quadrupole couplings", "method": {"name": "r²SCAN", "program": "dft", "known_error": "In our tests on 74 crystals, none a known magnet or with a U, 83 quadrupole couplings lay typically 10% from the measured ones, but small ones can be far off, and in four salts with nearly degenerate d orbitals Fe's Mössbauer splittings were mostly 1.6 to 3 times too large."}, "notes": ["The gradients are for atoms at rest. Vzz is the tensor's principal value of largest size. A coupling is the size of eQVzz/h, for the isotope's tabulated quadrupole moment Q (Stone, IAEA, INDC(NDS)-0833, 2021, and for Bi arXiv:2503.19488). A site's number counts its element's sites in the structure's order. The gradients are calculated with harder PAW data than usual, which can change the gradients at elements other than Bi by about a tenth.", "Spin–orbit coupling is left out, which can move the gradients at and beside Bi and Hf. In our tests it moved some heavy elements' by next to nothing, and Bi's in Bi₂Se₃ by over half.", "The gradients are those of the magnetic state, whose order, uneven filling of the orbitals or slight distortion can give a site a gradient or an asymmetry that the structure's symmetry forbids. Where it makes a site's atoms differ, the largest is given. An NQR line leaves out the hyperfine field of that order, which would split it.", "The remaining notes are on the crystal's structure and ground state.", "Without a U, r²SCAN can turn an insulating oxide or halide with moments into a metal.", "r²SCAN can give a metal moments that are too large, or that the real one lacks, and can choose the wrong order."], "caution": "Some of these results are doubtful; see the notes after them.", "structure": {"cell": {"a": 5.664, "c": 14.729}, "sites": [["Bi", "3a", 0, 0, 0], ["Cd", "3a", 0, 0, 0.2232], ["Cd", "3a", 0, 0, 0.7232], ["Hf", "3a", 0, 0, 0.5012], ["O", "9b", 0.0057, 0.6244, 0.7676], ["O", "9b", 0.024, 0.2974, 0.5968]], "relaxed_in": "r²SCAN", "starting_structure": "a calculated one from the Alexandria database"}, "values": {"sites": {"Bi": {"Vzz_1e21_V_per_m2": 4.66, "asymmetry": 0.0, "Vzz_axis": "along c", "isotope": "209Bi", "quadrupole_coupling_size_MHz": 47.5, "highest_NQR_line_MHz": 7.92}, "Cd1": {"Vzz_1e21_V_per_m2": 10.7, "asymmetry": 0.0}, "Cd2": {"Vzz_1e21_V_per_m2": 7.65, "asymmetry": 0.0}, "Hf": {"Vzz_1e21_V_per_m2": 3.18, "asymmetry": 0.0, "isotope": "177Hf", "quadrupole_coupling_size_MHz": 259, "highest_NQR_line_MHz": 55.6}, "O1": {"Vzz_1e21_V_per_m2": -3.93, "asymmetry": 0.85, "isotope": "17O", "quadrupole_coupling_size_MHz": 2.43, "highest_NQR_line_MHz": 0.659}, "O2": {"Vzz_1e21_V_per_m2": 5.97, "asymmetry": 0.68, "isotope": "17O", "quadrupole_coupling_size_MHz": 3.7, "highest_NQR_line_MHz": 1.03}}}, "ground_state": {"method": "r²SCAN", "program": "dft", "energy_above_hull_meV_per_atom": 70, "magnetic_order": "ferromagnetic", "kind_of_order_is_decided_in_this_method": false}, "notes_on_the_results": {"notes": ["By Löwdin's projections, Bi's p orbital along the axis of Vzz holds 0.56 electrons, and the two across it 0.56 each on average. These counts move charge from anions to cations, so they compare only between sites with like neighbours, and to about 0.03 electron. In our tests an imbalance of under 0.2 electron followed the gradient poorly.", "At Cd1, Cd2, Hf, O1 and O2, a coarser mesh of k-points may change the gradient by up to a quarter, or by 0.04 × 10²¹ V/m² where it is small.", "Where the asymmetry is near 1, Vzz's sign and axis say little.", "The remaining notes are on the crystal's structure and ground state.", "The magnetic order is undecided, since no order with opposed spins was tried.", "By the formula's charges, its Bi has a partly filled s shell, so in the real crystal those ions may split into two valences, and have no moments. In our tests the lowest forms of BaBiO₃, SrBiO₃ and BiO₂ had two Bi sites and no moments."]}, "run_times": {"this_property": ["r²SCAN single point with electric field gradients, 2 runs (10 atoms, spin-polarised, 800 eV cutoff): 2.6 min (11×11×11 k-mesh) and 8.6 min (15×15×15 k-mesh) on 16 vCPUs (Intel Xeon).", "r²SCAN single point (10 atoms, 9×9×9 k-mesh, spin-polarised): 85 s on 16 vCPUs (Intel Xeon).", "Together these used 3.4 vCPU-hours."]}}